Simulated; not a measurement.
{"formula": "AgCu3O2", "space_group": "R-3m", "property": "point defect", "of": {"defect": "interstitial O"}, "method": {"name": "r²SCAN supercell at one k-point, searched from several starting structures in PBEsol, corrected for its size, and set against HSE06's band edges", "program": "VASP 6.6.1, with our DFT code for the band edges and the permittivity, and pydefect 0.10.1 for the correction"}, "notes": ["Charges from +2 to −2 were calculated, in a supercell of 54 atoms whose images lie 9.8 Å apart. There, at one mean-value k-point, away from Γ, VASP relaxed 17 defect structures with PBEsol, and then, with r²SCAN, the best at each charge that the defect held. A relaxation stops, often at its first step in the second functional, once it is predicted to gain under 4 meV more in the first or 8 meV in the second, and that gain is counted. One that runs out of steps may have up to 50 meV left. The size correction (after Kumagai and Oba) uses a static permittivity of 7.6 to 10.5 by axis.", "Each charge's spin was chosen at a k-point that splits degenerate levels, and in PBEsol unless another came close there, so a higher one may be the true one. Only its likeliest places were calculated, so a lower one may have been missed. Only the nearest neighbours are listed, so longer bonds may be left out.", "The remaining notes are on the crystal's structure and ground state.", "r²SCAN binds monovalent Cu in oxides too weakly against divalent Cu and the metal, by about 0.1 eV for each Cu atom in our test against measurement. So it makes Cu₂O unstable against CuO and Cu, though the real one is stable.", "r²SCAN puts Cu's and Ag's filled d levels too high, so such a compound's gap is typically 0.8 to 1.5 eV too narrow, and can close."], "caution": "Some of these results are doubtful; see the notes after them.", "values": {"host_band_gap_eV": 1.95, "stable_charges": null, "transition_levels": [{"charges": "0/-1", "above_valence_band_eV": null, "below_conduction_band_eV": null}], "formation_energy_with_fermi_level_at_valence_band_top_eV": {"0": null, "-1": null, "-2": 4.75}, "formation_energy_with_fermi_level_in_mid_gap_eV": null, "growth_for_these_energies": {"favours_the_defect": "most", "chemical_potentials_from_elements_at_0_K_eV": {"O": -1.54}, "in_equilibrium_with": ["the phases into which the crystal would decompose, in its place", "elemental Cu", "solid CuO from the Materials Project"]}, "unpaired_electrons": {"0": null, "-1": 1}}, "structure": {"cell": {"a": 5.671, "c": 9.123}, "sites": [["Ag", "3a", 0, 0, 0], ["Cu", "9e", 0.5, 0, 0], ["O", "6c", 0, 0, 0.2457]], "relaxed_in": "r²SCAN", "starting_structure": "a calculated one from the Open Quantum Materials Database"}, "ground_state": {"method": "r²SCAN", "program": "our DFT code", "energy_above_hull_meV_per_atom": 77, "magnetic_order": "none"}, "notes_on_the_results": {"notes": ["Aligned by the mean electrostatic potential, HSE06's valence-band top lies 0.75 eV below r²SCAN's, and its conduction-band bottom 0.30 eV above r²SCAN's, whose gap is 0.91 eV with the supercell's settings. Unless it is said below, a deep level stays put while those edges move, so its depth changes by that edge's shift.", "It isn't clear whether one of its orbitals shifts with a band edge from r²SCAN to HSE06, which leaves its donor level (between 1.29 and 1.95 eV below the conduction-band bottom) unsettled.", "At a charge of −1, with one unpaired electron and 37% of the atoms' spin on one O and one Cu, it has 6 Cu at 2.14 to 2.22 Å and 2 O at 2.60 Å. At a charge of 0, it has 4 Cu at 1.93 to 2.26 Å.", "These energies put the crystal 77 meV per atom above its competing phases of other formulas, so it is taken as level with them, which narrows the chemical potentials' range or fixes them. From its element at 0 K, whatever else that would form, it costs 1.54 eV less.", "The following capture's numbers are only for information, and aren't settled, since the energy of one of its two charges isn't. At a charge of −1 the defect can capture a hole from the valence-band top, which frees 1.27 eV. The atoms then move, by 6.4 amu^½ Å in mass-weighted distance, and give 0.17 eV to phonons, so the emission peaks at 1.10 eV. Of that relaxation, 0.03 eV is the correction for the cell's size, mostly for the ions' polarisation beyond it. The motion and its forces are only those within the cell. By the forces that set off that motion, the phonons' mean energy is 12 meV. That makes the band 0.11 eV wide at half its height in the cold, and 0.22 eV at 300 K. The classical barrier to capture and the Huang–Rhys factor are too sensitive to the small forces that were left on the initial structure to be given. Any error in HSE06's gap passes into these energies. Stiff modes rule the phonons' mean energy, so a Huang–Rhys factor made from it would be a lower bound. In our tests in GaN, this method's emission peaks were 0.15 to 0.9 eV too low.", "The spin isn't settled, since with two unpaired electrons the charge of 0 lies only about 0.11 eV higher than with none. Not every starting structure settled in the search for a distortion that traps a hole at a charge of −2, so a lower state at a charge of −1 may have been missed.", "This method gives each carrier all of its band edge's move from r²SCAN to HSE06, or none of it, though a carrier may really take a part. Carriers that several atoms near the defect share are given none, which may leave the calculated state too low at a charge of +2, +1, 0 and −1. Carriers in a wide orbital are given all of it, which raises the calculated state by 1.5 eV at a charge of +2 and 0.7 eV at +1, and may be too much. So the energy at a charge of +2, +1, 0 or −1 turns on that, and isn't settled. That leaves the list of stable charges, the formation energy in mid-gap and the level (0/−1) unsettled.", "These further numbers aren't settled. At a charge of −1 the search for a trapped hole found one that is bound by 1.50 eV, but only 20% of it lies on its leading atom. The distortion that traps the hole costs 0.09 eV, so that its light would peak at 0.36 eV.", "These numbers aren't settled, and are only for information. The charges that came out stable are 0 and −1. With the Fermi level at the valence-band top, the formation energy came out at 2.22 eV at a charge of +2, 1.55 eV at +1, 1.46 eV at 0 and 2.73 eV at −1. Counted from the valence-band top, the runs put the level (0/−1) at 1.27 eV. In mid-gap the formation energy came out at 1.46 eV.", "O₂ is taken as no richer than at 1000 K and 1 bar, and all else is at 0 K. No growth is in equilibrium with so unstable a crystal. Its own atoms' chemical potentials are on average 0.08 eV higher than those that are used, and one element's may be many times that, which would shift the formation energies, but not the levels.", "The remaining notes are on the crystal's structure and ground state.", "The crystal's relaxation moved far from the starting structure."], "on_the_method": {"known_error": "This sort of defect wasn't checked systematically, but donors' levels deeper than 0.1 eV were 0.4 eV from measured ones on average, and anion vacancies' 0.6 eV; formation energies were 0.5 eV off for Schottky and Frenkel pairs, nearly all in halides, and a like calculation of neutral oxygen vacancies was 0.8 eV off."}}, "run_times": {"this_property": ["Our DFT code, r²SCAN single point (6 atoms, 5×5×5 k-mesh): 5 s on 4 vCPUs (Intel Xeon).", "Our DFT code, HSE06 single point with band energies (6 atoms, 175 k-points, bands at 4 k-points): 43 s on 16 vCPUs (AMD EPYC).", "Our DFT code, r²SCAN single point with band energies (6 atoms, 200 k-points, bands at 4 k-points): 5 s on 4 vCPUs (Intel Xeon).", "Our DFT code, r²SCAN DFPT Γ-point phonons, permittivity and Born charges with their ground state (6 atoms, 7×7×7 k-mesh, further k-points of its own for the field's response): 22 s on 16 vCPUs (AMD EPYC).", "pydefect, finite-size charge corrections, 19 runs: 2 to 3 s each on 4 vCPUs (AMD EPYC), summing to 43 s.", "Its runs, timed or not, include those on the perfect crystal, and any on an element, but not those behind its hull of competing phases."]}}